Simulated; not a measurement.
{"series": "The ions of Nb(NtBu)Hₙ, in the gas", "what_changes": "the number of H ligands, n", "about": "These values are gathered from the members' own records, and the series may have further members that aren't given here. A pair of members is compared in the methods that have both. The methods disagree on it if two put it in opposite orders, each by more than any stated margin, and it's otherwise too close to tell if one is within that margin. Signs are counted likewise. A percentage is null where the mean size is within the margin. Agreement between methods doesn't show that they're right.", "quantities": [{"quantity": "the vertical ionisation energy, in eV", "methods_and_checks": ["Single points in PySCF, in a triple-zeta basis with diffuse functions (quadruple zeta for CCSD(T)), on ωB97X-D3(BJ) structures, with a shared spin–orbit shift and, unless the value is vertical, zero-point energy. A member may never have been made. The check that follows covers only the members that are marked as within it. On 24 measured vertical ionisation energies of transition metals' compounds (d⁰ and d¹⁰ halides and oxides, metallocenes and two carbonyls), ωB97M-V is off by a mean of 0.22 eV (2.3%), which passes the limit of 5% that was set beforehand, as do its trends."], "members": [{"member": "Nb(NtBu)", "note": "In the reference determinant of B2GP-PLYP-D3(BJ), Nb(NtBu)⁺ at the neutral's structure is a mixture of spins (⟨S²⟩ is 2.21, against 2.00 for a pure triplet), which makes B2GP-PLYP-D3(BJ) less sure.", "ωB97M-V": 6.27, "PBE0-D3(BJ)": 6.48, "r²SCAN-D4": 6.48, "B2GP-PLYP-D3(BJ)": 6.43, "CCSD(T)": 6.46}, {"member": "Nb(NtBu)H", "ωB97M-V": 6.6, "PBE0-D3(BJ)": 6.66, "r²SCAN-D4": 6.69, "B2GP-PLYP-D3(BJ)": 6.6, "CCSD(T)": 6.59}, {"member": "Nb(NtBu)H2", "ωB97M-V": 7.16, "PBE0-D3(BJ)": 7.13, "r²SCAN-D4": 7.12, "B2GP-PLYP-D3(BJ)": 6.94, "CCSD(T)": 7.05}, {"member": "Nb(NtBu)H3", "ωB97M-V": 9.74, "PBE0-D3(BJ)": 9.56, "r²SCAN-D4": 9.44, "B2GP-PLYP-D3(BJ)": 10.09, "CCSD(T)": 10.03}], "agreement": {"margin": 0.05, "all methods": {"on_each_member's_sign": {"agree": 4, "disagree": 0}, "on_each_pair's_order": {"agree": 6, "disagree": 0}}, "PBE0-D3(BJ) against ωB97M-V": {"on_each_member's_sign": {"agree": 4, "disagree": 0}, "on_each_pair's_order": {"agree": 6, "disagree": 0}, "mean_difference": 0.015, "mean_absolute_difference_as_percent_of_the_mean_size": 1.6, "mean_absolute_difference_in_changes_between_members_as_percent_of_their_mean_size": 11.5}, "r²SCAN-D4 against ωB97M-V": {"on_each_member's_sign": {"agree": 4, "disagree": 0}, "on_each_pair's_order": {"agree": 6, "disagree": 0}, "mean_difference": -0.01, "mean_absolute_difference_as_percent_of_the_mean_size": 2.1, "mean_absolute_difference_in_changes_between_members_as_percent_of_their_mean_size": 15.1}, "B2GP-PLYP-D3(BJ) against ωB97M-V": {"on_each_member's_sign": {"agree": 4, "disagree": 0}, "on_each_pair's_order": {"agree": 6, "disagree": 0}, "mean_difference": 0.0725, "mean_absolute_difference_as_percent_of_the_mean_size": 2.5, "mean_absolute_difference_in_changes_between_members_as_percent_of_their_mean_size": 17.0}, "CCSD(T) against ωB97M-V": {"on_each_member's_sign": {"agree": 4, "disagree": 0}, "on_each_pair's_order": {"agree": 6, "disagree": 0}, "mean_difference": 0.09, "mean_absolute_difference_as_percent_of_the_mean_size": 2.0, "mean_absolute_difference_in_changes_between_members_as_percent_of_their_mean_size": 12.8}}}, {"quantity": "the adiabatic ionisation energy, in eV", "methods_and_checks": ["Single points in PySCF, in a triple-zeta basis with diffuse functions (quadruple zeta for CCSD(T)), on ωB97X-D3(BJ) structures, with a shared spin–orbit shift and, unless the value is vertical, zero-point energy. A member may never have been made. Each ion has the lowest form that any start reached. Other isomers weren't searched for, and may lie lower. The check that follows covers only the members that are marked as within it. On 23 measured adiabatic ionisation energies of transition metals' compounds (small oxides, carbonyls, Cp compounds and three monofluorides), ωB97M-V is off by a mean of 0.22 eV (2.9%), which passes the limit of 5% that was set beforehand, as do its trends."], "members": [{"member": "Nb(NtBu)", "ωB97M-V": 6.26, "PBE0-D3(BJ)": 6.48, "r²SCAN-D4": 6.47, "B2GP-PLYP-D3(BJ)": 6.39, "CCSD(T)": 6.47}, {"member": "Nb(NtBu)H", "ωB97M-V": 6.51, "PBE0-D3(BJ)": 6.57, "r²SCAN-D4": 6.62, "B2GP-PLYP-D3(BJ)": 6.46, "CCSD(T)": 6.54}, {"member": "Nb(NtBu)H2", "note": "Nb(NtBu)H2⁺ has 1 new Nb–C contact at a bonding distance (2.51 Å), 1 new Nb–H contact at a bonding distance (2.14 Å) and 1 new N–H contact at a bonding distance (1.02 Å). So this value isn't comparable with an intact ion's. The methods disagree on the spin of Nb(NtBu)H2⁺: the singlet is lower in B2GP-PLYP-D3(BJ), by up to 0.32 eV. The relaxed Nb(NtBu)H2⁺ is taken as the triplet in every method.", "ωB97M-V": 6.86, "PBE0-D3(BJ)": 6.83, "r²SCAN-D4": 7.01, "B2GP-PLYP-D3(BJ)": 7.19, "CCSD(T)": 7.2}, {"member": "Nb(NtBu)H3", "note": "Nb(NtBu)H3⁺ has 1 new Nb–C contact at a bonding distance (2.50 Å) and 1 new N–H contact at a bonding distance (1.02 Å). So this value isn't comparable with an intact ion's.", "ωB97M-V": 7.46, "PBE0-D3(BJ)": 7.41, "r²SCAN-D4": 7.56, "B2GP-PLYP-D3(BJ)": 7.79, "CCSD(T)": 7.78}], "agreement": {"margin": 0.05, "all methods": {"on_each_member's_sign": {"agree": 4, "disagree": 0}, "on_each_pair's_order": {"agree": 6, "disagree": 0}}, "PBE0-D3(BJ) against ωB97M-V": {"on_each_member's_sign": {"agree": 4, "disagree": 0}, "on_each_pair's_order": {"agree": 6, "disagree": 0}, "mean_difference": 0.05, "mean_absolute_difference_as_percent_of_the_mean_size": 1.3, "mean_absolute_difference_in_changes_between_members_as_percent_of_their_mean_size": 22.8}, "r²SCAN-D4 against ωB97M-V": {"on_each_member's_sign": {"agree": 4, "disagree": 0}, "on_each_pair's_order": {"agree": 6, "disagree": 0}, "mean_difference": 0.142, "mean_absolute_difference_as_percent_of_the_mean_size": 2.1, "mean_absolute_difference_in_changes_between_members_as_percent_of_their_mean_size": 9.4}, "B2GP-PLYP-D3(BJ) against ωB97M-V": {"on_each_member's_sign": {"agree": 4, "disagree": 0}, "on_each_pair's_order": {"agree": 6, "disagree": 0}, "mean_difference": 0.185, "mean_absolute_difference_as_percent_of_the_mean_size": 3.1, "mean_absolute_difference_in_changes_between_members_as_percent_of_their_mean_size": 33.9}, "CCSD(T) against ωB97M-V": {"on_each_member's_sign": {"agree": 4, "disagree": 0}, "on_each_pair's_order": {"agree": 6, "disagree": 0}, "mean_difference": 0.225, "mean_absolute_difference_as_percent_of_the_mean_size": 3.3, "mean_absolute_difference_in_changes_between_members_as_percent_of_their_mean_size": 26.3}}}, {"quantity": "the adiabatic electron affinity, in eV", "methods_and_checks": ["Single points in PySCF, in a triple-zeta basis with diffuse functions (quadruple zeta for CCSD(T)), on ωB97X-D3(BJ) structures, with a shared spin–orbit shift and, unless the value is vertical, zero-point energy. A member may never have been made. Each ion has the lowest form that any start reached. Other isomers weren't searched for, and may lie lower. The check that follows covers only the members that are marked as within it. On 36 measured adiabatic electron affinities of transition metals' compounds (mostly oxides and carbonyls, with only two halides), ωB97M-V is off by a mean of 0.20 eV (9.8%), which passes the limit of 12% that was set beforehand, as do its trends."], "members": [{"member": "Nb(NtBu)", "note": "In the reference determinant of CCSD(T), Nb(NtBu)⁻ is a mixture of spins (⟨S²⟩ is 2.29, against 2.00 for a pure triplet), which makes CCSD(T) and B2GP-PLYP-D3(BJ) less sure.", "ωB97M-V": 0.93, "PBE0-D3(BJ)": 0.71, "r²SCAN-D4": 0.69, "B2GP-PLYP-D3(BJ)": 0.77, "CCSD(T)": 1.05}, {"member": "Nb(NtBu)H", "note": "The doublet of Nb(NtBu)H⁻ lies too close to its quartet to be sure of its spin.", "ωB97M-V": 0.81, "PBE0-D3(BJ)": 0.78, "r²SCAN-D4": 0.78, "B2GP-PLYP-D3(BJ)": 0.64, "CCSD(T)": 0.81}, {"member": "Nb(NtBu)H2", "ωB97M-V": 1.14, "PBE0-D3(BJ)": 1.06, "r²SCAN-D4": 1.03, "B2GP-PLYP-D3(BJ)": 0.91, "CCSD(T)": 1.07}, {"member": "Nb(NtBu)H3", "ωB97M-V": 1.11, "PBE0-D3(BJ)": 0.99, "r²SCAN-D4": 0.97, "B2GP-PLYP-D3(BJ)": 0.84, "CCSD(T)": 1.01}], "agreement": {"margin": 0.05, "all methods": {"on_each_member's_sign": {"agree": 4, "disagree": 0}, "on_each_pair's_order": {"agree": 2, "disagree": 1, "too_close_to_tell": 3}}, "PBE0-D3(BJ) against ωB97M-V": {"on_each_member's_sign": {"agree": 4, "disagree": 0}, "on_each_pair's_order": {"agree": 4, "disagree": 1, "too_close_to_tell": 1}, "mean_difference": -0.113, "mean_absolute_difference_as_percent_of_the_mean_size": 11.3, "mean_absolute_difference_in_changes_between_members_as_percent_of_their_mean_size": 52.1}, "r²SCAN-D4 against ωB97M-V": {"on_each_member's_sign": {"agree": 4, "disagree": 0}, "on_each_pair's_order": {"agree": 4, "disagree": 1, "too_close_to_tell": 1}, "mean_difference": -0.13, "mean_absolute_difference_as_percent_of_the_mean_size": 13.0, "mean_absolute_difference_in_changes_between_members_as_percent_of_their_mean_size": 56.4}, "B2GP-PLYP-D3(BJ) against ωB97M-V": {"on_each_member's_sign": {"agree": 4, "disagree": 0}, "on_each_pair's_order": {"agree": 5, "disagree": 0, "too_close_to_tell": 1}, "mean_difference": -0.208, "mean_absolute_difference_as_percent_of_the_mean_size": 20.8, "mean_absolute_difference_in_changes_between_members_as_percent_of_their_mean_size": 33.3}, "CCSD(T) against ωB97M-V": {"on_each_member's_sign": {"agree": 4, "disagree": 0}, "on_each_pair's_order": {"agree": 3, "disagree": 0, "too_close_to_tell": 3}, "mean_difference": -0.0125, "mean_absolute_difference_as_percent_of_the_mean_size": 7.3, "mean_absolute_difference_in_changes_between_members_as_percent_of_their_mean_size": 62.4}}}, {"quantity": "the peak of the total cross section for ionisation by electrons, in Å²", "methods_and_checks": ["The binary-encounter-Bethe (BEB) model, on PySCF's Hartree–Fock orbitals with its threshold moved to DFT's ionisation energy, or on G₀W₀'s levels from ωB97X-D3(BJ). Both have core potentials beyond Ne. On 1 measured peak cross section of a transition metal's compound, BEB on Hartree–Fock's levels is off by 0.30 Å² (2.0%), but that is too few to judge."], "members": [{"member": "Nb(NtBu)", "BEB on Hartree–Fock's levels": 19.1, "BEB on G₀W₀'s levels": 22.1}, {"member": "Nb(NtBu)H", "BEB on Hartree–Fock's levels": 18.8, "BEB on G₀W₀'s levels": 21.6}, {"member": "Nb(NtBu)H2", "BEB on Hartree–Fock's levels": 18.6, "BEB on G₀W₀'s levels": 21.0}, {"member": "Nb(NtBu)H3", "BEB on Hartree–Fock's levels": 18.4, "BEB on G₀W₀'s levels": 20.4}], "agreement": {"BEB on G₀W₀'s levels against BEB on Hartree–Fock's levels": {"on_each_member's_sign": {"agree": 4, "disagree": 0}, "on_each_pair's_order": {"agree": 6, "disagree": 0}, "mean_difference": 2.55, "mean_absolute_difference_as_percent_of_the_mean_size": 13.6, "mean_absolute_difference_in_changes_between_members_as_percent_of_their_mean_size": 147.8}}}, {"quantity": "the mean static electronic polarisability, in Å³", "methods_and_checks": ["ωB97M-V without its VV10 term, in PySCF, with all electrons in x2c-TZVPPall and diffuse functions. The polarisability is the electronic part alone, from the dipole in small static fields. The check that follows covers only the members that are marked as within it. On 16 measured polarisabilities (of hydrides, halides, three metallocenes and OsO4), ωB97M-V is off by a mean of 0.31 Å³ (3.6%), which passes the limit of 6% that was set beforehand, as do its trends."], "members": [{"member": "Nb(NtBu)", "ωB97M-V": 24.1}, {"member": "Nb(NtBu)H", "ωB97M-V": 19.9}, {"member": "Nb(NtBu)H2", "ωB97M-V": 17.2}, {"member": "Nb(NtBu)H3", "ωB97M-V": 16.1}]}]}